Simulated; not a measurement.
{"formula": "ZrTaS4", "space_group": "C2/m", "property": "plasma frequency and Fermi velocity", "method": {"name": "r²SCAN+rVV10", "program": "The DFT code and BoltzTraP2 26.3.1", "known_error": "In our tests on 28 metals, its plasma frequencies missed the measured ones by 13% in the median and were mostly too high, most of all in the magnets Fe and FeSn, at 1.7 and 2.6 times the measured."}, "notes": ["BoltzTraP2 interpolated the bands from 463 irreducible k-points. The sums over the Fermi surface are at 300 K, without spin–orbit coupling. The plasma frequency is Drude's, unscreened. All electrons are taken to have one mean free path λ, which isn't calculated. Correlations that make electrons heavier are left out."], "structure": {"cell": {"a": 13.25, "b": 3.495, "c": 6.097, "beta": 116.99}, "sites": [["Zr", "2a", 0, 0, 0], ["Ta", "2d", 0, 0.5, 0.5], ["S", "4i", 0.1255, 0, 0.7813], ["S", "4i", 0.3729, 0, 0.6953]], "relaxed_in": "r²SCAN+rVV10", "starting_structure": "a calculated one from the Alexandria database"}, "values": {"plasma_frequency_eV": 3.42, "rms_fermi_velocity_1e5_m_per_s": 5.14, "resistivity_times_mean_free_path_1e-16_ohm_m2": 22.2, "lowest_plasma_frequency_eV": 1.09, "highest_plasma_frequency_eV": 4.4, "resistivity_times_mean_free_path_along_best_axis_1e-16_ohm_m2": 14.1, "resistivity_times_mean_free_path_along_worst_axis_1e-16_ohm_m2": 207}, "ground_state": {"method": "r²SCAN+rVV10", "program": "dft", "energy_above_hull_meV_per_atom": 43, "magnetic_order": "none"}, "notes_on_the_results": {"notes": ["The plasma frequency is 4.40 eV along b, 3.81 along c and 1.09 normal to the bc plane, with a root mean square of 3.42. On their own k-mesh, these sums have 0.36 states per eV and atom at the Fermi level.", "The resistivity times λ is 14.1 × 10⁻¹⁶ Ω m² along b, 16.8 along c and 207 normal to the bc plane, with a harmonic mean of 22.2."]}, "run_times": {"this_property": ["r²SCAN+rVV10 single point with band energies, 3 runs (6 atoms, 384 k-points): from 8 s (bands at 176 k-points) to 9 s (bands at 320 k-points) on 16 vCPUs (AMD EPYC), summing to 26 s.", "BoltzTraP2, band interpolation and Boltzmann transport, 2 runs (6 atoms, 3 bands): 3 s (176 irreducible k-points) and 3 s (463 irreducible k-points) on 4 vCPUs (AMD EPYC).", "Together these used 7.3 vCPU-minutes."]}}